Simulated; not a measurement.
{"formula": "GaAlCl4", "space_group": "Pnna", "property": "electric field gradients and quadrupole couplings", "method": {"name": "r²SCAN+rVV10", "program": "dft", "known_error": "In our tests on 74 crystals, 83 quadrupole couplings of various elements lay typically 10% from the measured ones, and within 25% four times in five, though small ones can be far off."}, "notes": ["The gradients are for atoms at rest. Vzz is the tensor's principal value of largest size. A coupling is the size of eQVzz/h, for the isotope's tabulated quadrupole moment Q (Stone, IAEA, INDC(NDS)-0833, 2021). A site's number counts its element's sites in the structure's order.", "The remaining notes are on the crystal's structure and ground state.", "The gap of a halide in r²SCAN+rVV10 is typically 25 to 35% too narrow, by our tests."], "caution": "The crystal's structure or ground state is in some doubt; see the notes after the results.", "structure": {"cell": {"a": 7.114, "b": 9.4, "c": 9.388}, "sites": [["Ga", "4d", 0.1673, 0.25, 0.25], ["Al", "4c", 0.25, 0, 0.6826], ["Cl", "8e", 0.0093, 0.0443, 0.8138], ["Cl", "8e", 0.1686, 0.6786, 0.9466]], "relaxed_in": "r²SCAN+rVV10", "starting_structure": "a calculated one from the Alexandria database"}, "values": {"sites": {"Ga": {"Vzz_1e21_V_per_m2": 0.57, "asymmetry": 0.37, "isotope": "69Ga", "quadrupole_coupling_size_MHz": 2.37, "highest_NQR_line_MHz": 1.21}, "Al": {"Vzz_1e21_V_per_m2": -0.59, "asymmetry": 0.35, "isotope": "27Al", "quadrupole_coupling_size_MHz": 2.07, "highest_NQR_line_MHz": 0.608}, "Cl1": {"Vzz_1e21_V_per_m2": 11.2, "asymmetry": 0.23, "Vzz_axis": "towards a neighbouring Al", "isotope": "35Cl", "quadrupole_coupling_size_MHz": 22.1, "highest_NQR_line_MHz": 11.1}, "Cl2": {"Vzz_1e21_V_per_m2": 10.6, "asymmetry": 0.49, "Vzz_axis": "towards a neighbouring Al", "isotope": "35Cl", "quadrupole_coupling_size_MHz": 21.0, "highest_NQR_line_MHz": 10.9}}}, "ground_state": {"method": "r²SCAN+rVV10", "program": "dft", "energy_above_hull_meV_per_atom": 30, "magnetic_order": "none"}, "notes_on_the_results": {"notes": ["By Löwdin's projections, Cl1's p orbital along the axis of Vzz holds 1.68 electrons, and the two across it 1.87 each on average; Cl2's p orbital along the axis of Vzz holds 1.68 electrons, and the two across it 1.87 each on average. These counts move charge from anions to cations, so they compare only between sites with like neighbours, and to about 0.03 electron. In our tests an imbalance of under 0.2 electron followed the gradient poorly.", "The remaining notes are on the crystal's structure and ground state.", "The crystal's relaxation began in space group P2_1/c with 24 atoms in the primitive cell, and ended within 0.03 Å of the higher symmetry of space group Pnna.", "The crystal's strongest bonds, judged by their lengths, formed layers before its relaxation, and now form a three-dimensional network."]}, "run_times": {"this_property": ["r²SCAN+rVV10 single point with electric field gradients (24 atoms, 72 k-points): 15 s on 16 vCPUs (Intel Xeon).", "r²SCAN+rVV10 single point (24 atoms, 72 k-points): 22 s on 16 vCPUs (Intel Xeon).", "Together these used 9.9 vCPU-minutes."]}}